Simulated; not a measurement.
{"formula": "C10H18CuN6S2", "space_group": "P-1", "property": "magnetic ground state among collinear orders", "method": {"name": "r²SCAN+rVV10", "program": "dft", "known_error": "On insulators without a U in our tests, it told rightly whether a magnet has a net moment or is an antiferromagnet in 124 of 135, missed measured ordered moments by 0.4 μB on average, and gave an order to 9 of 22 that really have none. Its competing phases and elements may have used any of our builds. Put on one zero, their energies agreed within 0.13 meV per atom in nine of ten, but about one magnetic run in fifty ended in another state."}, "notes": ["The moments are spins alone, and a site's is that within a sphere whose radius is about 0.4 of its atom's shortest bond.", "A label such as N3 counts that element's sites, in the structure's order.", "Without a U, the gap in r²SCAN+rVV10 of a compound with moments on an open d shell can be several times too narrow."], "caution": "Some of these results are doubtful; see the notes after them.", "values": {"magnetic_order": "ferromagnetic", "kind_of_order_is_decided_in_this_method": false, "net_moment_μB_per_formula_unit": 1.0, "magnetisation_T": 0.034, "site_moments_μB": {"Cu": 0.5, "N3": 0.07, "N4": 0.07, "S1": 0.05, "S2": 0.05}, "list_of_orders": [{"order": "spins opposed in all of the Cu–Cu pairs at 4.22 Å, none at 5.52 Å and none at 9.13 Å", "energy_meV_per_magnetic_atom": -0.1}, {"order": "spins opposed in all of the Cu–Cu pairs at 4.22 Å, none at 5.52 Å and all at 9.13 Å", "energy_meV_per_magnetic_atom": -0.1}, {"order": "spins opposed in all of the Cu–Cu pairs at 4.22 Å, all at 5.52 Å and none at 9.13 Å", "energy_meV_per_magnetic_atom": -0.1}, {"order": "spins opposed in all of the Cu–Cu pairs at 4.22 Å, all at 5.52 Å and all at 9.13 Å", "energy_meV_per_magnetic_atom": -0.1}, {"order": "parallel spins", "energy_meV_per_magnetic_atom": 0}]}, "structure": {"cell": {"a": 7.214, "b": 8.339, "c": 11.681, "alpha": 103.61, "beta": 98.27, "gamma": 88.81}, "sites": [["Cu", "2i", 0.2179, 0.4231, 0.1152], ["C", "2i", -0.0034, 0.9971, 0.7307], ["C", "2i", 0.1143, 0.216, 0.6476], ["C", "2i", 0.1332, 0.2583, 0.8602], ["C", "2i", 0.2657, 0.549, 0.5644], ["C", "2i", 0.3071, 0.5938, 0.3688], ["C", "2i", 0.3069, 0.6497, 0.9923], ["C", "2i", 0.318, 0.7355, 0.8956], ["C", "2i", 0.3542, 0.7319, 0.118], ["C", "2i", 0.3966, 0.8113, 0.5446], ["C", "2i", 0.4365, 0.901, 0.1553], ["N", "2i", 0.0838, 0.1581, 0.7517], ["N", "2i", 0.1997, 0.4063, 0.8618], ["N", "2i", 0.2507, 0.4969, 0.9727], ["N", "2i", 0.3183, 0.6448, 0.1916], ["N", "2i", 0.3327, 0.6433, 0.4886], ["N", "2i", 0.3511, 0.7031, 0.3103], ["H", "2i", 0.0153, 0.0336, 0.1851], ["H", "2i", 0.0484, 0.128, 0.5685], ["H", "2i", 0.053, 0.3373, 0.6508], ["H", "2i", 0.0804, 0.9027, 0.6802], ["H", "2i", 0.1435, 0.0033, 0.3201], ["H", "2i", 0.1277, 0.5909, 0.5875], ["H", "2i", 0.255, 0.4195, 0.5185], ["H", "2i", 0.2644, 0.2264, 0.6442], ["H", "2i", 0.2125, 0.683, 0.82], ["H", "2i", 0.295, 0.8673, 0.9263], ["H", "2i", 0.2931, 0.9014, 0.5226], ["H", "2i", 0.3338, 0.992, 0.1338], ["H", "2i", 0.3647, 0.563, 0.646], ["H", "2i", 0.4215, 0.8233, 0.6403], ["H", "2i", 0.4462, 0.0906, 0.8928], ["H", "2i", 0.456, 0.7193, 0.8653], ["H", "2i", 0.4838, 0.9312, 0.2506], ["H", "2i", 0.4732, 0.1621, 0.4851], ["S", "2i", 0.1112, 0.1879, 0.9883], ["S", "2i", 0.2216, 0.3924, 0.3005]], "relaxed_in": "r²SCAN+rVV10", "starting_structure": "a measured one from the Crystallography Open Database"}, "ground_state": {"method": "r²SCAN+rVV10", "program": "dft", "energy_above_hull_meV_per_atom": 211}, "notes_on_the_results": {"notes": ["By their coarse meshes of k-points, the list's energies can be several meV off.", "The lowest orders that were compared lie within 1 meV per magnetic atom of each other, so in this method the crystal would order only below about 10 K, if at all, unless other pairs of spins couple more strongly.", "Its volume ends 6% smaller than in the measured structure from which it began. The calculation leaves out thermal and zero-point expansion.", "The magnetic order is undecided, since the lowest states are too close to rank with confidence. One of them has opposed spins and no net moment, and the values are for another.", "No state is clearly lower than this one, of those found from 17 collinear starts. The list's distances and energies, per Cu, are from rougher runs with fewer k-points, on the structure relaxed from parallel spins. With the full k-points, and relaxed only where that promised a gain, the best other state lies 0.1 meV per Cu lower. That is so slight that parallel spins are shown by convention. The list leaves out further states, from −0.1 up."]}}